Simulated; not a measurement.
{"formula": "Au4ZnAl2", "space_group": "Pbam", "property": "relaxed structure and formation energy", "method": {"name": "r²SCAN", "program": "our DFT code", "known_error": "On alloys and other crystals with few anions or none in our tests, it missed measured formation enthalpies by 0.05 eV per atom and volumes by 1.5% on average. Its competing phases and elements may have used any of our builds. Put on one zero, their energies agreed within 0.13 meV per atom in nine of ten, but about one magnetic run in fifty ended in another state."}, "notes": ["The values with spin–orbit coupling rest on a further run, with no atom moved. All the others leave it out. In our tests on six compounds, our DFT code and VASP differed by 0.01 eV per atom on average in the coupling's effect on the formation energy.", "The hull is built from a list of measured and predicted phases of these elements, in the same method. Most of those were relaxed by a learned potential and then loosely by DFT, which in a few left the potential's cell as it was.", "In our tests the cohesive energies of 22 transition metals missed by 0.4 eV per atom on average, and a compound carries its elements' errors in proportion.", "The states at the Fermi level are averaged over about 0.1 eV.", "A label such as Au1 counts that element's sites, in the structure's order.", "The formation energy is relative to fcc Au, hcp Zn and fcc Al.", "Our list of phases has no other structure of this formula, so none was compared."], "caution": "Some of these results are doubtful; see the notes after them.", "structure": {"cell": {"a": 5.527, "b": 10.62, "c": 4.233}, "sites": [["Au", "4g", 0.1445, 0.2318, 0], ["Au", "4h", 0.1992, 0.9012, 0.5], ["Zn", "2a", 0, 0, 0], ["Al", "4h", 0.151, 0.6321, 0.5]], "relaxed_in": "r²SCAN", "before_relaxation": {"source": "a calculated one from the Alexandria database", "space_group": "Pbam", "cell": {"a": 5.511, "b": 10.505, "c": 4.463}, "sites": [["Au", "4g", 0.136, 0.2582, 0], ["Au", "4h", 0.2439, 0.942, 0.5], ["Zn", "2a", 0, 0, 0], ["Al", "4h", 0.1538, 0.6807, 0.5]]}}, "values": {"formation_energy_eV_per_atom": -0.278, "energy_above_hull_meV_per_atom": 49, "cohesive_energy_eV_per_atom": 3.47, "band_gap_eV": 0.0, "states_at_fermi_level_per_eV_per_atom": 0.24, "unenhanced_sommerfeld_coefficient_mJ_per_K2_per_mol_of_atoms": 0.57, "density_g_per_cm3": 12.13, "volume_Å3_per_atom": 17.74, "magnetic_order": "none", "formation_energy_with_spin_orbit_eV_per_atom": -0.297, "band_gap_with_spin_orbit_eV": 0.0, "states_at_fermi_level_with_spin_orbit_per_eV_per_atom": 0.24, "dimensions_of_bonding": 3, "is_polar": false, "nearest_neighbours_Å": {"Au–Al": 2.52, "Au–Zn": 2.59}, "neighbours": {"Au1": "1 Zn at 2.59 Å, 4 Al (2 at 2.62 and 2 at 3.04 Å) and 6 Au (2 at 2.79, 2 at 2.91 and 2 at 3.17 Å)", "Au2": "4 Al at 2.52 to 3.05 Å, 2 Zn at 2.61 Å and 5 Au (2 at 2.91, 1 at 3.04 and 2 at 3.17 Å)", "Zn": "6 Au (2 at 2.59 and 4 at 2.61 Å) and 4 Al at 3.19 Å", "Al": "8 Au at 2.52 to 3.05 Å and 2 Zn at 3.19 Å"}, "shortest_distances_of_other_pairs_Å": {"Al–Al": 3.27}, "lowest_mixture_of_other_formulas": [{"formula": "Au7Al4", "space_group": "P2_1/m", "share_of_atoms": 0.673, "formation_energy_eV_per_atom": -0.349, "structure_is_from": "our own calculations"}, {"formula": "Au2Zn2Al", "space_group": "P2_1/m", "share_of_atoms": 0.204, "formation_energy_eV_per_atom": -0.313, "structure_is_from": "our own calculations"}, {"formula": "AuZn", "space_group": "P2_13", "share_of_atoms": 0.122, "formation_energy_eV_per_atom": -0.232, "structure_is_by_analogy": true}], "energy_above_that_mixture_meV_per_atom": 49}, "notes_on_the_results": {"notes": ["DFT reaches this structure both by itself and after a learned potential has taken the relaxation's first steps. No distortion of lower symmetry was looked for, except any that an order of spins or orbitals brings, so the crystal may be unstable against one.", "The crystal's relaxation moved far from the starting structure.", "The AuZn in the mixture lies 10 meV per atom below a measured form, which is in space group Pm-3m (COD 1510322).", "No lower state came from starting with parallel spins."]}, "run_times": {"relaxation_and_ground_state": ["The learned potential PET-MAD, first guess at the structure, which DFT may not use (14 atoms): 13 s on 4 vCPUs (AMD EPYC).", "Our DFT code, r²SCAN single point, 3 runs (14 atoms): from 11 s (140 k-points, light settings) to 44 s (40 k-points, spin-polarised) on 4 vCPUs (Intel Xeon), summing to 99 s.", "Our DFT code, r²SCAN single point, 3 runs (14 atoms): from 6 s to 10 s (both of those: 140 k-points, spin-polarised, light settings) on 16 vCPUs, summing to 23 s.", "Our DFT code, r²SCAN relaxation, 2 runs (14 atoms): 14 s (168 k-points, 8 steps) and 21 s (378 k-points, 7 steps) on 16 vCPUs (AMD EPYC).", "Our DFT code, r²SCAN relaxation, 2 runs (14 atoms, 60 k-points): 14 s (2 steps) and 53 s (12 steps) on 4 vCPUs (Intel Xeon).", "Our DFT code, r²SCAN single point with band energies (14 atoms, 180 k-points, bands at 192 k-points): 9 s on 16 vCPUs (AMD EPYC).", "Our DFT code, r²SCAN single point with density of states (14 atoms, 108 k-points, 864-point k-mesh for the density of states): 11 s on 16 vCPUs (AMD EPYC).", "Our DFT code, r²SCAN+SOC single point with density of states (14 atoms, 108 k-points, 864-point k-mesh for the density of states): 31 s on 16 vCPUs (AMD EPYC).", "Together these used 41 vCPU-minutes."]}}